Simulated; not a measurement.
{"formula": "TiFeRhAl", "space_group": "F-43m", "property": "point defect", "of": {"defect": "Si on Al's site"}, "method": {"name": "DD-RSH-CAM supercell at one k-point, with the atoms held where r²SCAN left them after a search in PBEsol, and corrected for its size", "program": "VASP 6.6.1, with our DFT code for the band gap and the permittivities, and pydefect 0.10.1 for the correction", "known_error": "Seventeen donors' levels were 0.19 eV from measured ones on average, but the six deeper than 0.1 eV were 0.4 off and the worst 1.7."}, "notes": ["Charges from +1 to −1 were calculated, in a supercell of 64 atoms whose images lie 10.3 Å apart. There, at one mean-value k-point, away from Γ, VASP relaxed nine defect structures with PBEsol, and then, with r²SCAN, the best at each charge that the defect held. A relaxation stops, often at its first step in the second functional, once it is predicted to gain under 4 meV more in the first or 8 meV in the second, and that gain is counted. One that runs out of steps may have up to 50 meV left. The size correction (after Kumagai and Oba) uses a static permittivity of 54. Across a direct gap of only 0.40 eV that permittivity may be too large, and so the correction too small.", "The remaining notes are on the crystal's structure and ground state.", "In an intermetallic compound, boride, carbide or silicide of a transition metal, the gap in r²SCAN can be too wide as well as too narrow."], "caution": "Some of these results are doubtful; see the notes after them.", "values": {"stable_charges": null, "transition_levels": null}, "structure": {"cell": {"a": 5.924}, "sites": [["Ti", "4a", 0, 0, 0], ["Fe", "4c", 0.25, 0.25, 0.25], ["Rh", "4d", 0.75, 0.75, 0.75], ["Al", "4b", 0.5, 0.5, 0.5]], "relaxed_in": "r²SCAN", "starting_structure": "a calculated one from the Open Quantum Materials Database"}, "ground_state": {"method": "r²SCAN", "program": "our DFT code", "energy_above_hull_meV_per_atom": 0, "magnetic_order": "none"}, "notes_on_the_results": {"notes": ["VASP then ran DD-RSH-CAM on two of the defect's structures and on the perfect cell, with the atoms held. Those are the states that were stable in r²SCAN or might become so, and the hybrid hasn't tested any other charge. The valence-band top is the perfect cell's highest level, moved by r²SCAN's step from its k-point to the true top, and the gap of 1.3 eV is DD-RSH-CAM's by our DFT code. DD-RSH-CAM's share of exact exchange falls from 100% at short range to 3% at long range, which is the inverse of the crystal's electronic permittivity, and is half way between at 0.3 Å. Where a band edge is made of d levels whose shell isn't full, DD-RSH-CAM's gap can be far too wide: by 1 to 3 eV in the monoxides from MnO to NiO (Liu et al., 2020, J. Phys.: Condens. Matter 32, 015502). In our tests it is 0.7 eV too wide in TiO₂, whose shell is empty, and in LiCoO₂, whose cobalt has no moment, it is 6.5 eV where HSE06 gives 4.2.", "Its levels in DD-RSH-CAM aren't settled, since not every run finished soundly.", "Counting from the valence-band top, the study from r²SCAN's energies, in HSE06's gap of 1.3 eV, has (+1/0) shallow, under 0.01 eV from the conduction-band bottom by a hydrogen-like model.", "These further numbers aren't settled. DD-RSH-CAM has only a state at a charge of +1, and so no level."]}, "run_times": {"this_property": ["Our DFT code, r²SCAN DFPT permittivity and Born charges with their ground state (4 atoms, 9×9×9 k-mesh, 14×14×14 k-mesh for the density and further k-points of its own for the field's response): 60 s on 4 vCPUs (AMD EPYC).", "Our DFT code, RPA@r²SCAN dielectric matrix at one q-point with its ground state (4 atoms, 2×2×2 k-mesh, 467 empty bands, 150 eV screening cutoff): 4 s on 4 vCPUs (Intel Xeon).", "Our DFT code, DD-RSH-CAM single point (4 atoms, 7×7×7 k-mesh): 32 s on 16 vCPUs (Intel Xeon).", "Our DFT code, DD-RSH-CAM's screened stand-in single point with band energies (4 atoms, 7×7×7 k-mesh, bands at 3 k-points): 44 s on 16 vCPUs (Intel Xeon).", "Our DFT code, r²SCAN single point (4 atoms, 6×6×6 k-mesh): 3 s on 4 vCPUs (AMD EPYC).", "Our DFT code, HSE06 single point with band energies (4 atoms, 7×7×7 k-mesh, bands at 3 k-points): 51 s on 16 vCPUs (Intel Xeon).", "Our DFT code, r²SCAN single point with band energies (4 atoms, 7×7×7 k-mesh, bands at 4 k-points): 7 s on 4 vCPUs (Intel Xeon).", "Our DFT code, r²SCAN DFPT Γ-point phonons, permittivity and Born charges with their ground state (4 atoms, 9×9×9 k-mesh, 14×14×14 k-mesh for the density and further k-points of its own for the field's response): 73 s on 4 vCPUs (AMD EPYC).", "pydefect, finite-size charge corrections, 8 runs: 2 to 3 s each on 4 vCPUs (AMD EPYC), summing to 20 s.", "Its runs, timed or not, include those on the perfect crystal, and the semilocal search for the defect's structures."]}}